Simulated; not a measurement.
{"material": "amorphous SiO₂/largely crystalline HfO₂ with an oxide layer of 75% Lu and 25% Ga", "family": "dipole layers between amorphous silica and largely crystalline hafnia", "design": {"dopant": "Ga", "codopant": "Lu", "share": 75}, "added_cations_1e14_per_cm2": {"Ga": 1.81, "Lu": 5.44}, "method": "Learned potentials made this structure. NEP89 quenched the two films, and PET-MAD relaxed them, and then, with every mass set to 25 u, melted the middle of the stack at 5000 K, held it at 3200 K for 4.5 ps, cooled it to 1400 K in 9 ps and then to 100 K, and relaxed it. r²SCAN at 500 eV (PAW, Γ point, dipole correction) then relaxed it for up to 12 steps, towards 0.12 eV/Å. Atoms tagged 0 stayed where the potentials put them, and those tagged 2 moved as one body. The undoped stacks' and crystalline oxides' values were calculated beforehand in the DFT code, with the same PAW files. A threshold shift is the vacuum step of a blank, which is the same stack with a layer of HfO₂, less this stack's.", "check_against_measurements": "This method missed its check: for six elements, differences between mean shifts were 0.32 V off, where 0.25 was allowed and predicting no change gives 0.44. That supports a large change's direction, and not its size. The other quantities are unchecked. No measured shift was compared for Ga. No measured shift was compared for Lu.", "limits": "There is no silicon channel, gate metal or fixed charge, and the layer was put at the interface by hand. The potentials have no explicit long-range electrostatics. PET-MAD's energies favour large dipoles more than r²SCAN's do, so it probably exaggerates differences between layers. The slab's free faces can set its gap. The melt's height is fixed by an assumed volume for each oxide, which the added thickness mostly repeats.", "note": "This is one small glass. Its step scatters from glass to glass by 0.6 to 1.2 V, depending on the layer, so only the mean of many is a prediction. A state's shares are as the DFT code divides it among the atoms, and another division would give other shares.", "zero_of_the_shifts": "The blank only adds HfO₂ to HfO₂, which should shift nothing, yet its vacuum step lies 0.26 ± 0.05 V from that of the stack with no layer, for an unknown cause. So the zero of these shifts is unsure by about that much, and those from the blank were mostly more negative than the measured ones. This layer's mean shift is negative from the blank and positive from the stack with no layer, so the calculation doesn't show which way it moves a threshold.", "threshold_shift_of_all_cells_V": {"mean": -0.138, "standard_error": 0.07, "cells": 128, "mean_from_the_stack_with_no_layer": 0.127}, "r2SCAN": {"vacuum_step_hafnia_less_silica_eV": -1.242, "slab_gap_eV": 4.218, "highest_filled_state_shares": {"O": 0.93, "Si": 0.03, "Hf": 0.0, "Lu": 0.03, "Ga": 0.0}, "lowest_empty_state_shares": {"O": 0.39, "Si": 0.0, "Hf": 0.61, "Lu": 0.0, "Ga": 0.0}, "threshold_shift_V": 0.235, "largest_force_left_eV_per_angstrom": 0.105, "dopants": {"Ga": {"effective_coordination_number": 4.38, "oxygen_bond_angstrom": 1.899, "share_of_its_oxygens_on_Si": 0.22, "share_of_its_oxygens_on_Hf": 0.78}, "Lu": {"effective_coordination_number": 4.88, "oxygen_bond_angstrom": 2.188, "share_of_its_oxygens_on_Si": 0.54, "share_of_its_oxygens_on_Hf": 0.54}}, "Si_O_Si_bridges": 39, "oxygens_on_one_Si": 18, "O_O_bonds": 0}, "structure_from_the_learned_potentials": {"cell_angstrom": [10.5, 10.5, 29.0], "elements": "O Si O Si O O O O O O Si O Si O O O O Si O Si O O O Si O O Si O O O O Si Si Si O O Si O Si O O O O O O O Si Si Si O Si O Si Si O Si O O O O Si O Si Si O O O O O O Si O O Hf O O Hf Hf Hf Hf O Hf O O Hf O Hf Hf Hf Hf O Hf O O O Hf O O Hf Hf O O O O O O O O O O O Hf Hf O O O O O Hf O Hf Hf O Hf Hf O O O Hf O O O O O O O Hf O O O O O O O O O Lu Ga O O Lu Lu O O Lu O Lu Ga Lu O O O O O", "tags": "01110011101001001010010001100110000011100011000111010000011110111111101121121222211212222111122112211222212212121121222121121112222112111112121111111111111111111111", "positions_angstrom": [[3.092, 1.121, 7.602], [9.331, 9.341, 13.444], [5.001, 6.36, 10.057], [7.243, 9.312, 11.172], [2.183, 6.984, 5.811], [3.866, 6.94, 7.852], [1.857, 2.426, 9.401], [10.114, 6.781, 10.622], [0.516, 5.539, 13.357], [9.058, 6.115, 8.52], [3.187, 10.108, 10.726], [5.565, 9.463, 7.444], [1.804, 0.98, 8.568], [7.726, 2.478, 13.432], [3.583, 2.873, 5.788], [0.832, 9.074, 6.45], [1.818, 3.699, 11.648], [8.568, 6.41, 7.01], [1.962, 10.26, 9.64], [7.041, 9.083, 8.005], [3.903, 4.361, 8.085], [7.304, 1.381, 15.846], [1.005, 6.893, 8.123], [4.42, 4.039, 6.571], [9.868, 6.897, 6.12], [6.442, 7.899, 11.567], [5.542, 1.365, 10.828], [9.535, 0.22, 5.441], [8.294, 2.97, 8.071], [0.395, 4.567, 9.411], [4.328, 0.56, 10.11], [8.001, 0.454, 5.974], [0.483, 0.132, 6.176], [3.167, 1.306, 5.997], [6.786, 10.088, 5.236], [8.024, 4.979, 6.387], [7.742, 2.724, 15.039], [4.42, 6.837, 12.697], [8.625, 3.314, 12.342], [7.524, 7.674, 7.252], [7.779, 2.079, 5.796], [0.487, 0.898, 7.623], [7.35, 8.96, 9.577], [8.181, 9.114, 14.507], [7.997, 10.326, 7.503], [5.934, 3.531, 6.778], [3.774, 6.914, 6.207], [7.612, 3.146, 9.574], [1.747, 3.924, 10.013], [0.009, 8.186, 13.478], [7.532, 3.424, 6.719], [7.024, 1.778, 19.983], [3.947, 5.738, 8.958], [5.308, 9.598, 5.847], [4.627, 8.132, 5.496], [0.841, 7.464, 6.599], [4.285, 0.281, 5.429], [6.352, 2.105, 9.649], [6.462, 0.156, 11.48], [8.659, 9.28, 11.926], [0.919, 4.086, 12.945], [4.343, 5.45, 5.743], [0.04, 6.161, 9.231], [4.845, 7.427, 11.285], [7.176, 4.661, 9.768], [1.876, 3.436, 14.166], [2.735, 5.242, 9.928], [3.826, 8.601, 10.82], [8.562, 2.676, 10.843], [1.712, 0.873, 5.365], [0.153, 1.078, 18.445], [4.95, 2.268, 11.993], [3.744, 3.055, 21.757], [4.982, 3.511, 16.244], [5.114, 7.778, 19.333], [8.945, 8.301, 23.712], [8.805, 4.847, 16.825], [10.241, 3.05, 23.34], [2.33, 8.303, 22.239], [4.993, 3.051, 23.341], [6.465, 10.051, 21.949], [4.442, 7.051, 14.66], [5.528, 2.612, 17.968], [8.994, 6.55, 21.754], [9.076, 9.16, 19.149], [8.944, 1.303, 23.711], [10.241, 6.55, 23.339], [10.243, 10.05, 23.34], [7.578, 1.301, 22.236], [3.538, 6.455, 19.663], [7.66, 8.146, 20.111], [8.925, 3.193, 19.575], [9.244, 3.244, 15.434], [8.993, 10.05, 21.754], [3.696, 8.304, 23.715], [7.161, 1.093, 17.812], [2.366, 6.531, 18.035], [3.695, 4.807, 23.716], [2.329, 4.804, 22.24], [4.208, 9.792, 19.436], [0.452, 1.343, 16.926], [0.886, 4.801, 23.762], [3.695, 1.304, 23.714], [8.945, 4.802, 23.712], [1.216, 6.553, 21.951], [0.975, 8.499, 16.023], [8.995, 3.051, 21.753], [6.138, 8.3, 23.76], [0.558, 5.087, 16.262], [6.467, 3.05, 21.951], [8.088, 3.046, 17.815], [4.993, 10.05, 23.341], [0.319, 6.794, 14.966], [8.051, 9.364, 17.45], [6.137, 1.3, 23.762], [7.381, 5.999, 17.725], [1.216, 3.051, 21.952], [1.216, 10.053, 21.952], [7.58, 4.801, 22.236], [5.517, 10.41, 17.932], [2.328, 1.302, 22.24], [6.707, 6.398, 19.452], [4.612, 1.965, 15.128], [7.578, 8.301, 22.237], [1.462, 8.368, 17.961], [5.069, 5.025, 19.567], [0.449, 2.446, 19.292], [3.744, 10.052, 21.756], [4.992, 6.55, 23.34], [6.465, 6.55, 21.949], [3.745, 6.554, 21.756], [7.608, 4.669, 20.188], [2.999, 3.783, 16.968], [0.887, 8.301, 23.764], [2.402, 6.596, 14.969], [2.632, 8.346, 20.032], [5.244, 2.856, 19.951], [3.026, 9.755, 17.829], [4.051, 1.279, 19.886], [0.887, 1.3, 23.764], [2.304, 0.77, 14.879], [6.137, 4.8, 23.762], [6.035, 7.576, 15.644], [10.2, 7.712, 18.603], [10.28, 0.142, 13.753], [8.955, 6.68, 15.78], [8.059, 6.205, 10.812], [7.724, 8.14, 15.991], [2.731, 0.064, 12.229], [6.892, 4.008, 15.605], [1.402, 4.402, 18.333], [1.805, 9.46, 13.971], [8.319, 4.874, 12.352], [2.382, 4.838, 20.146], [4.054, 0.04, 16.139], [4.321, 5.016, 15.091], [0.341, 1.803, 14.945], [2.407, 4.803, 15.511], [3.406, 1.954, 13.319], [9.023, 0.869, 18.849], [3.758, 8.976, 14.782], [9.805, 4.73, 18.599], [10.182, 3.021, 12.882], [0.581, 10.098, 18.963]]}, "structure_after_r2SCAN": {"cell_angstrom": [10.5, 10.5, 29.0], "elements": "O Si O Si O O O O O O Si O Si O O O O Si O Si O O O Si O O Si O O O O Si Si Si O O Si O Si O O O O O O O Si Si Si O Si O Si Si O Si O O O O Si O Si Si O O O O O O Si O O Hf O O Hf Hf Hf Hf O Hf O O Hf O Hf Hf Hf Hf O Hf O O O Hf O O Hf Hf O O O O O O O O O O O Hf Hf O O O O O Hf O Hf Hf O Hf Hf O O O Hf O O O O O O O Hf O O O O O O O O O Lu Ga O O Lu Lu O O Lu O Lu Ga Lu O O O O O", "tags": "01110011101001001010010001100110000011100011000111010000011110111111101121121222211212222111122112211222212212121121222121121112222112111112121111111111111111111111", "positions_angstrom": [[3.092, 1.121, 7.602], [9.165, 9.251, 13.417], [5.012, 6.351, 10.042], [7.131, 9.317, 11.157], [2.183, 6.984, 5.811], [3.866, 6.94, 7.852], [1.866, 2.412, 9.4], [10.096, 6.754, 10.627], [0.337, 5.458, 13.248], [9.058, 6.115, 8.52], [3.118, 10.032, 10.677], [5.565, 9.463, 7.444], [1.804, 0.98, 8.568], [7.565, 2.372, 13.311], [3.583, 2.873, 5.788], [0.832, 9.074, 6.45], [1.742, 3.637, 11.628], [8.568, 6.41, 7.01], [1.911, 10.214, 9.585], [7.041, 9.083, 8.005], [3.903, 4.361, 8.085], [7.072, 1.174, 15.699], [1.005, 6.893, 8.123], [4.42, 4.039, 6.571], [9.868, 6.897, 6.12], [6.306, 7.943, 11.588], [5.447, 1.35, 10.773], [9.535, 0.22, 5.441], [8.294, 2.97, 8.071], [0.408, 4.564, 9.377], [4.287, 0.456, 10.068], [8.001, 0.454, 5.974], [0.483, 0.132, 6.176], [3.167, 1.306, 5.997], [6.786, 10.088, 5.236], [8.024, 4.979, 6.387], [7.529, 2.529, 14.928], [4.344, 6.714, 12.658], [8.504, 3.246, 12.292], [7.524, 7.674, 7.252], [7.779, 2.079, 5.796], [0.487, 0.898, 7.623], [7.284, 8.936, 9.578], [8.0, 8.997, 14.455], [7.997, 10.326, 7.503], [5.934, 3.531, 6.778], [3.774, 6.914, 6.207], [7.544, 3.13, 9.537], [1.742, 3.912, 10.002], [-0.183, 8.081, 13.424], [7.532, 3.424, 6.719], [6.757, 1.483, 19.83], [3.947, 5.738, 8.958], [5.308, 9.598, 5.847], [4.627, 8.132, 5.496], [0.841, 7.464, 6.599], [4.285, 0.281, 5.429], [6.261, 2.109, 9.601], [6.405, 0.19, 11.456], [8.551, 9.232, 11.885], [0.789, 4.01, 12.892], [4.343, 5.45, 5.743], [0.038, 6.156, 9.23], [4.763, 7.384, 11.282], [7.128, 4.653, 9.72], [1.726, 3.367, 14.119], [2.751, 5.217, 9.949], [3.7, 8.51, 10.801], [8.488, 2.635, 10.785], [1.712, 0.873, 5.365], [-0.06, 0.867, 18.346], [4.782, 2.252, 11.898], [3.489, 2.76, 21.603], [4.781, 3.36, 16.173], [4.863, 7.504, 19.197], [8.689, 8.006, 23.557], [8.549, 4.656, 16.697], [9.986, 2.755, 23.186], [2.075, 8.008, 22.085], [4.738, 2.756, 23.187], [6.21, 9.756, 21.795], [4.263, 6.954, 14.614], [5.271, 2.337, 17.828], [8.738, 6.255, 21.6], [8.858, 8.97, 19.116], [8.689, 1.008, 23.557], [9.986, 6.255, 23.185], [9.987, 9.754, 23.186], [7.323, 1.006, 22.082], [3.289, 6.175, 19.504], [7.419, 7.881, 19.968], [8.672, 2.946, 19.425], [9.025, 3.044, 15.356], [8.738, 9.754, 21.6], [3.44, 8.008, 23.561], [6.955, 0.841, 17.671], [2.122, 6.294, 17.878], [3.44, 4.512, 23.561], [2.074, 4.509, 22.086], [3.989, 9.52, 19.283], [0.23, 1.138, 16.827], [0.63, 4.506, 23.608], [3.44, 1.009, 23.56], [8.69, 4.507, 23.558], [0.961, 6.258, 21.796], [0.745, 8.329, 15.956], [8.74, 2.756, 21.599], [5.883, 8.005, 23.605], [0.342, 4.925, 16.141], [6.211, 2.755, 21.797], [7.821, 2.813, 17.685], [4.737, 9.755, 23.186], [0.11, 6.662, 14.886], [7.854, 9.21, 17.391], [5.882, 1.005, 23.608], [7.088, 5.744, 17.586], [0.96, 2.756, 21.798], [0.961, 9.758, 21.797], [7.324, 4.506, 22.082], [5.297, 10.164, 17.809], [2.073, 1.007, 22.086], [6.456, 6.14, 19.323], [4.425, 1.864, 15.004], [7.323, 8.006, 22.082], [1.237, 8.155, 17.885], [4.81, 4.749, 19.406], [0.235, 2.24, 19.174], [3.489, 9.757, 21.602], [4.737, 6.255, 23.186], [6.21, 6.255, 21.795], [3.489, 6.258, 21.601], [7.329, 4.385, 20.042], [2.768, 3.57, 16.864], [0.632, 8.006, 23.609], [2.2, 6.493, 14.849], [2.382, 8.069, 19.88], [4.993, 2.58, 19.806], [2.803, 9.529, 17.691], [3.795, 1.005, 19.742], [0.632, 1.005, 23.61], [2.126, 0.661, 14.776], [5.882, 4.504, 23.608], [5.83, 7.492, 15.607], [9.972, 7.529, 18.563], [10.109, 0.047, 13.709], [8.739, 6.522, 15.708], [8.015, 6.188, 10.79], [7.536, 7.997, 15.921], [2.625, -0.004, 12.161], [6.68, 3.818, 15.481], [1.134, 4.142, 18.194], [1.626, 9.338, 13.88], [8.196, 4.809, 12.312], [2.121, 4.574, 19.996], [3.851, -0.069, 16.046], [4.155, 4.971, 15.164], [0.202, 1.705, 14.868], [2.228, 4.729, 15.484], [3.232, 1.893, 13.213], [8.817, 0.684, 18.762], [3.563, 8.87, 14.689], [9.538, 4.503, 18.462], [10.057, 2.937, 12.828], [0.381, 9.904, 18.88]]}, "run_times": ["melt and quench of 2 cells with the learned potential PET-MAD, 64 runs (164 atoms): 2,304 to 6,166 s each on 4 vCPUs (AMD EPYC, Intel Xeon).", "r²SCAN relaxation, 128 runs (164 atoms): 111 to 1,505 s each on 16 vCPUs (AMD EPYC, Intel Xeon).", "HSE06 single point, 4 runs (164 atoms): 470 to 1,416 s each on 16 vCPUs (AMD EPYC, Intel Xeon)."]}